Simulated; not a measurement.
{"material": "Sb(0001) on W₂C(111) (ζ-Fe₂N structure)", "family": "metal films on conducting carbides and nitrides", "design": {"metal": "Sb(0001)", "substrate": "W2C(111)"}, "interface": "Sb(0001) on W₂C(111) (ζ-Fe₂N structure)", "metal_structure": "α-arsenic", "model": "A clean film on a clean face, at 0 K. It is strained to a common cell with at least six of its atoms to a layer, and never to a smaller one or a multiple of that, even where the two lattices match, so it usually meets the face at many different sites. The work of adhesion is the work to part them, or twice the metal's surface energy if that is less. The contact angle follows from it by the Young–Dupré equation.", "method": "r²SCAN+rVV10 with PAW at 450 eV, in the DFT code. The learned potential PET-MAD searched for the face's reconstruction and the film's placing, and DFT relaxed the lowest that it found, with the ceramic's lower half held and the film's outer layers rigid. There is no dipole correction. Each material's crystal and surface energy, and an insulator's band edges, were calculated once beforehand, and aren't among this design's timed runs.", "check_against_measurements": {"summary": "The work of adhesion was compared with published wetting, mostly read at second hand (Samsonov 1980, Xiao 1996, Nicholas 1998, Frage 2002, and others). Nearly all is of liquid drops, whose works were divided by 0.78, the median ratio of the liquids' measured tensions to the calculated surface energies. Only six pairs on these crystals were scored, too few for a verdict. Changes between Ag, Cu, Co and Ni on TiN were 0.89 J/m² off, against 1.68 for predicting none. The one change of substrate was 2.7 J/m² off, against a single doubtful angle for Co on ZrN, so the least change is supported only for a change of metal. On TiN and TiC, Ag, Cu, Co and Sn came out 0.5 to 1.2 J/m² too high. Pairs that reacted in the laboratory or were disputed were left out, though some are allowed here, such as Co on TiC. The angle was not scored, and the height is unchecked. Those six are all on the rock salt structure. Two that were found later, Cu on Mo₂C and Ag on Ti₂SnC, were missed by 0.1 and 0.2 J/m². The second was calculated to wet fully, so its value is just twice silver's surface energy. The other structures are unchecked, as are films of Sb, Bi and compounds.", "properties": {"work of adhesion": {"bar": "missed, with an error in a change of 1.30 J/m² where at most 0.45 was allowed, on 4 independent changes where 8 were needed", "least_change_taken_as_resolved": "1.5 J/m²"}}}, "known_limit": "The work to part is the strained film's, while the metal's surface energy is the unstrained one. The contact angle, the cap on the work of adhesion and any interface energy therefore mix the two, and may be biased where the strain changes the film's area by over 5%, as it does in this cell. The size of that bias wasn't calculated.", "warnings": ["To fit the cell, the film is strained by over 7% in one direction, far more than a thick film would hold. The work to part is that strained film's, while the metal's surface energy, which sets the contact angle and caps the work of adhesion, is the unstrained one."], "caution": "Some of these results are doubtful; see the notes after them.", "work_of_adhesion_J_per_m2": 0.6, "work_to_part_J_per_m2": 1.88, "work_to_part_before_sides_relax_J_per_m2": 3.27, "work_to_part_by_PET_MAD_J_per_m2": 1.5, "given_back_as_sides_relax_J_per_m2": {"film": 1.11, "ceramic": 0.28}, "contact_angle_degrees": 0, "metal_surface_energy_J_per_m2": 0.3, "ceramic_surface_energy_mean_of_both_faces_J_per_m2": 3.06, "first_layer_above_highest_ceramic_atom_angstrom": 1.54, "first_layer_to_nearest_ceramic_atom": {"Sb–W": {"least_angstrom": 2.74, "mean_angstrom": 2.92, "film_atoms": 10, "film_atoms_near_the_least": 9, "near_means_within_angstrom": 0.35}, "Sb–C": {"least_angstrom": 2.96, "mean_angstrom": 3.25, "film_atoms": 10, "film_atoms_near_the_least": 6, "near_means_within_angstrom": 0.35}}, "in_the_top_angstrom_of_a_cell_of_the_bare_face": "3 W and 3 C", "area_angstrom2": 147.2, "film_principal_strains": [-0.0161, -0.0777], "angle_as_laid_between_film_shortest_in_plane_bond_and_face_shortest_repeat_degrees": 0.0, "k_mesh": [3, 2, 1], "crystals": ["W₂C is indexed in Pbcn, with a = 4.710 Å, b = 6.064 Å, c = 5.195 Å, as DFT relaxed it. It started from the Materials Project's entry mp-2034, which PET-MAD relaxed first.", "Sb is indexed in R-3m, with a = 4.328 Å, c = 11.344 Å, as DFT relaxed it. It started from the Crystallography Open Database's entry 9009655, which PET-MAD relaxed first."], "structure_relaxed_by_PET_MAD": {"cell_angstrom": [[3.849, 6.997, 0.0], [-17.189, 6.997, 0.0], [0.0, 0.0, 31.471]], "elements": ["W", "W", "W", "W", "W", "W", "C", "C", "C", "C", "C", "C", "W", "W", "W", "W", "W", "W", "C", "C", "C", "C", "C", "C", "W", "W", "W", "W", "W", "W", "W", "W", "W", "W", "W", "W", "W", "W", "W", "W", "W", "W", "C", "C", "C", "C", "C", "C", "W", "W", "W", "W", "W", "W", "C", "C", "C", "C", "C", "C", "W", "W", "W", "W", "W", "W", "W", "W", "W", "W", "W", "W", "W", "W", "W", "W", "W", "W", "C", "C", "C", "C", "C", "C", "W", "W", "W", "W", "W", "W", "C", "C", "C", "C", "C", "C", "W", "W", "W", "W", "W", "W", "W", "W", "W", "W", "W", "W", "Sb", "Sb", "Sb", "Sb", "Sb", "Sb", "Sb", "Sb", "Sb", "Sb", "Sb", "Sb", "Sb", "Sb", "Sb", "Sb", "Sb", "Sb", "Sb", "Sb", "Sb", "Sb", "Sb", "Sb", "Sb", "Sb", "Sb", "Sb", "Sb", "Sb", "Sb", "Sb", "Sb", "Sb", "Sb", "Sb", "Sb", "Sb", "Sb", "Sb", "Sb", "Sb", "Sb", "Sb", "Sb", "Sb", "Sb", "Sb", "Sb", "Sb", "Sb", "Sb", "Sb", "Sb", "Sb", "Sb", "Sb", "Sb", "Sb", "Sb"], "positions_angstrom": [[-13.69, 6.706, 5.623], [0.336, 6.706, 5.623], [-6.677, 6.706, 5.623], [-11.383, 4.711, 5.773], [-14.547, 11.707, 5.773], [-4.371, 4.711, 5.773], [-7.973, 8.263, 5.622], [-14.986, 8.263, 5.622], [-0.96, 8.263, 5.622], [-9.613, 11.567, 5.5], [0.563, 4.571, 5.5], [-6.449, 4.571, 5.5], [-11.606, 11.454, 6.158], [-1.43, 4.457, 6.158], [-8.442, 4.457, 6.158], [-9.357, 9.598, 6.373], [0.819, 2.601, 6.373], [-6.193, 2.601, 6.373], [-9.911, 6.001, 6.308], [-13.075, 12.998, 6.308], [-2.898, 6.001, 6.308], [-4.443, 9.376, 6.342], [-11.456, 9.376, 6.342], [-1.279, 2.38, 6.342], [-6.515, 9.366, 6.717], [-13.527, 9.366, 6.717], [-3.351, 2.369, 6.717], [-4.382, 7.369, 6.924], [-11.394, 7.369, 6.924], [2.631, 7.369, 6.924], [-8.5, 7.06, 7.44], [-15.512, 7.06, 7.44], [-1.487, 7.06, 7.44], [-9.37, 12.136, 7.73], [0.806, 5.139, 7.73], [-6.206, 5.139, 7.73], [-10.394, 4.931, 8.267], [-13.558, 11.927, 8.267], [-3.382, 4.931, 8.267], [-11.329, 10.019, 8.517], [-1.152, 3.022, 8.517], [-4.316, 10.019, 8.517], [-6.398, 9.852, 8.732], [-13.41, 9.852, 8.732], [-3.234, 2.855, 8.732], [-11.83, 6.405, 8.719], [2.195, 6.405, 8.719], [-4.818, 6.405, 8.719], [-8.479, 9.723, 8.983], [-15.492, 9.723, 8.983], [-5.315, 2.727, 8.983], [-6.231, 7.821, 9.302], [-13.243, 7.821, 9.302], [0.782, 7.821, 9.302], [-9.899, 11.198, 9.532], [0.277, 4.201, 9.532], [-6.735, 4.201, 9.532], [-8.317, 7.7, 9.532], [-15.33, 7.7, 9.532], [-1.305, 7.7, 9.532], [-10.401, 7.563, 9.757], [-0.229, 0.563, 9.748], [-3.389, 7.562, 9.76], [-11.383, 12.634, 10.043], [-1.187, 5.636, 10.051], [-8.205, 5.636, 10.019], [-12.283, 5.315, 10.507], [1.744, 5.317, 10.489], [-5.26, 5.336, 10.487], [-6.22, 10.493, 10.742], [-13.259, 10.49, 10.738], [-3.03, 3.538, 10.737], [-10.408, 10.181, 11.29], [-0.28, 3.144, 11.246], [-7.242, 3.148, 11.249], [-8.126, 8.269, 11.59], [-15.141, 8.281, 11.585], [-1.12, 8.284, 11.557], [-10.229, 8.098, 11.819], [-0.071, 1.083, 11.781], [-3.203, 8.089, 11.855], [-10.174, 10.852, 13.453], [-0.089, 3.809, 13.312], [-7.043, 3.876, 13.378], [-5.323, 7.943, 11.964], [-12.347, 7.944, 11.99], [-2.2, 0.907, 12.042], [-10.09, 5.986, 12.168], [-13.26, 12.987, 12.144], [-3.1, 6.01, 12.198], [-6.683, 9.368, 12.614], [-13.712, 9.374, 12.636], [-3.539, 2.441, 12.495], [-12.128, 5.952, 12.617], [1.854, 5.887, 12.592], [-5.132, 5.98, 12.655], [-10.352, 12.748, 12.645], [-0.233, 5.706, 12.59], [-7.179, 5.728, 12.515], [-8.154, 10.856, 12.895], [1.986, 3.828, 12.891], [-4.995, 3.884, 12.89], [-5.267, 10.676, 13.367], [-12.288, 10.705, 13.319], [-2.152, 3.535, 13.599], [-10.158, 8.844, 13.773], [0.047, 1.795, 13.73], [-2.96, 8.89, 13.77], [-19.032, 20.243, 16.239], [-11.626, 17.176, 15.606], [-15.367, 20.282, 14.763], [-17.049, 23.424, 16.464], [-4.984, 13.535, 14.631], [-8.185, 16.576, 15.794], [-8.541, 20.256, 14.77], [-17.775, 16.911, 15.434], [-3.116, 17.716, 15.566], [-9.504, 13.269, 15.494], [-19.495, 22.645, 17.683], [-11.915, 21.869, 14.96], [-15.188, 22.074, 18.175], [-20.779, 18.838, 18.057], [-5.372, 16.139, 16.643], [-6.864, 18.519, 17.457], [-14.414, 16.974, 16.308], [-16.439, 19.62, 17.473], [-6.178, 12.907, 17.274], [-10.23, 15.396, 17.311], [-18.674, 17.766, 20.679], [-12.184, 14.267, 20.679], [-14.467, 17.766, 20.679], [-16.75, 21.264, 20.679], [-5.693, 10.769, 20.679], [-7.976, 14.267, 20.679], [-10.259, 17.766, 20.679], [-12.542, 21.264, 20.679], [-3.768, 14.267, 20.679], [-6.052, 17.766, 20.679], [-18.794, 20.098, 22.189], [-12.303, 16.6, 22.189], [-14.586, 20.098, 22.189], [-16.87, 23.596, 22.189], [-5.812, 13.101, 22.189], [-8.096, 16.6, 22.189], [-10.379, 20.098, 22.189], [-16.511, 16.6, 22.189], [-3.888, 16.6, 22.189], [-10.02, 13.101, 22.189], [-18.914, 22.43, 24.46], [-12.423, 18.932, 24.46], [-14.706, 22.43, 24.46], [-20.838, 18.932, 24.46], [-5.932, 15.434, 24.46], [-8.215, 18.932, 24.46], [-14.347, 15.434, 24.46], [-16.63, 18.932, 24.46], [-7.856, 11.935, 24.46], [-10.14, 15.434, 24.46], [-18.674, 17.766, 25.971], [-12.184, 14.267, 25.971], [-14.467, 17.766, 25.971], [-16.75, 21.264, 25.971], [-5.693, 10.769, 25.971], [-7.976, 14.267, 25.971], [-10.259, 17.766, 25.971], [-12.542, 21.264, 25.971], [-3.768, 14.267, 25.971], [-6.052, 17.766, 25.971]]}, "structure_relaxed_by_DFT": {"cell_angstrom": [[3.849, 6.997, 0.0], [-17.189, 6.997, 0.0], [0.0, 0.0, 31.471]], "elements": ["W", "W", "W", "W", "W", "W", "C", "C", "C", "C", "C", "C", "W", "W", "W", "W", "W", "W", "C", "C", "C", "C", "C", "C", "W", "W", "W", "W", "W", "W", "W", "W", "W", "W", "W", "W", "W", "W", "W", "W", "W", "W", "C", "C", "C", "C", "C", "C", "W", "W", "W", "W", "W", "W", "C", "C", "C", "C", "C", "C", "W", "W", "W", "W", "W", "W", "W", "W", "W", "W", "W", "W", "W", "W", "W", "W", "W", "W", "C", "C", "C", "C", "C", "C", "W", "W", "W", "W", "W", "W", "C", "C", "C", "C", "C", "C", "W", "W", "W", "W", "W", "W", "W", "W", "W", "W", "W", "W", "Sb", "Sb", "Sb", "Sb", "Sb", "Sb", "Sb", "Sb", "Sb", "Sb", "Sb", "Sb", "Sb", "Sb", "Sb", "Sb", "Sb", "Sb", "Sb", "Sb", "Sb", "Sb", "Sb", "Sb", "Sb", "Sb", "Sb", "Sb", "Sb", "Sb", "Sb", "Sb", "Sb", "Sb", "Sb", "Sb", "Sb", "Sb", "Sb", "Sb", "Sb", "Sb", "Sb", "Sb", "Sb", "Sb", "Sb", "Sb", "Sb", "Sb", "Sb", "Sb", "Sb", "Sb", "Sb", "Sb", "Sb", "Sb", "Sb", "Sb"], "positions_angstrom": [[-13.69, 6.706, 5.623], [0.336, 6.706, 5.623], [-6.677, 6.706, 5.623], [-11.383, 4.711, 5.773], [-14.547, 11.707, 5.773], [-4.371, 4.711, 5.773], [-7.973, 8.263, 5.622], [-14.986, 8.263, 5.622], [-0.96, 8.263, 5.622], [-9.613, 11.567, 5.5], [0.563, 4.571, 5.5], [-6.449, 4.571, 5.5], [-11.606, 11.454, 6.158], [-1.43, 4.457, 6.158], [-8.442, 4.457, 6.158], [-9.357, 9.598, 6.373], [0.819, 2.601, 6.373], [-6.193, 2.601, 6.373], [-9.911, 6.001, 6.308], [-13.075, 12.998, 6.308], [-2.898, 6.001, 6.308], [-4.443, 9.376, 6.342], [-11.456, 9.376, 6.342], [-1.279, 2.38, 6.342], [-6.515, 9.366, 6.717], [-13.527, 9.366, 6.717], [-3.351, 2.369, 6.717], [-4.382, 7.369, 6.924], [-11.394, 7.369, 6.924], [2.631, 7.369, 6.924], [-8.5, 7.06, 7.44], [-15.512, 7.06, 7.44], [-1.487, 7.06, 7.44], [-9.37, 12.136, 7.73], [0.806, 5.139, 7.73], [-6.206, 5.139, 7.73], [-10.394, 4.931, 8.267], [-13.558, 11.927, 8.267], [-3.382, 4.931, 8.267], [-11.329, 10.019, 8.517], [-1.152, 3.022, 8.517], [-4.316, 10.019, 8.517], [-6.398, 9.852, 8.732], [-13.41, 9.852, 8.732], [-3.234, 2.855, 8.732], [-11.83, 6.405, 8.719], [2.195, 6.405, 8.719], [-4.818, 6.405, 8.719], [-8.479, 9.723, 8.983], [-15.492, 9.723, 8.983], [-5.315, 2.727, 8.983], [-6.231, 7.821, 9.302], [-13.243, 7.821, 9.302], [0.782, 7.821, 9.302], [-9.899, 11.198, 9.532], [0.277, 4.201, 9.532], [-6.735, 4.201, 9.532], [-8.317, 7.7, 9.532], [-15.33, 7.7, 9.532], [-1.305, 7.7, 9.532], [-10.409, 7.571, 9.757], [-0.232, 0.582, 9.752], [-3.392, 7.572, 9.761], [-11.357, 12.639, 10.066], [-1.163, 5.642, 10.062], [-8.186, 5.636, 10.048], [-12.254, 5.296, 10.495], [1.774, 5.306, 10.475], [-5.236, 5.32, 10.473], [-6.217, 10.518, 10.736], [-13.25, 10.509, 10.736], [-3.03, 3.567, 10.724], [-10.405, 10.19, 11.293], [-0.239, 3.153, 11.254], [-7.208, 3.155, 11.26], [-8.152, 8.293, 11.579], [-15.151, 8.305, 11.576], [-1.135, 8.29, 11.559], [-10.236, 8.123, 11.81], [-0.072, 1.11, 11.784], [-3.223, 8.104, 11.842], [-10.204, 10.869, 13.435], [-0.099, 3.822, 13.271], [-7.046, 3.847, 13.399], [-5.342, 7.972, 11.94], [-12.353, 7.983, 11.972], [-2.205, 0.95, 11.998], [-10.091, 6.013, 12.195], [-13.266, 13.024, 12.177], [-3.092, 6.031, 12.211], [-6.708, 9.38, 12.62], [-13.718, 9.397, 12.655], [-3.547, 2.472, 12.481], [-12.155, 5.986, 12.555], [1.847, 5.92, 12.543], [-5.162, 6.013, 12.604], [-10.382, 12.761, 12.605], [-0.246, 5.739, 12.564], [-7.218, 5.715, 12.522], [-8.163, 10.88, 12.88], [1.991, 3.845, 12.886], [-5.003, 3.909, 12.867], [-5.292, 10.689, 13.33], [-12.32, 10.743, 13.347], [-2.169, 3.588, 13.548], [-10.162, 8.868, 13.762], [0.006, 1.809, 13.736], [-2.924, 8.867, 13.765], [-18.867, 20.048, 16.162], [-11.736, 17.308, 15.648], [-15.341, 20.274, 14.761], [-16.986, 23.234, 16.472], [-4.941, 13.597, 14.612], [-8.206, 16.677, 15.86], [-8.599, 20.275, 14.808], [-17.758, 16.766, 15.361], [-3.038, 17.681, 15.555], [-9.383, 13.43, 15.311], [-19.476, 22.46, 17.596], [-11.846, 21.636, 14.928], [-14.934, 21.924, 17.968], [-20.731, 18.727, 17.902], [-5.386, 16.208, 16.551], [-6.726, 18.693, 17.322], [-14.516, 17.027, 16.23], [-16.429, 19.395, 17.626], [-6.11, 12.893, 17.184], [-10.328, 15.401, 17.254], [-18.718, 17.609, 20.281], [-12.227, 14.111, 20.281], [-14.51, 17.609, 20.281], [-16.793, 21.108, 20.281], [-5.736, 10.613, 20.281], [-8.019, 14.111, 20.281], [-10.302, 17.609, 20.281], [-12.586, 21.108, 20.281], [-3.812, 14.111, 20.281], [-6.095, 17.609, 20.281], [-18.837, 19.942, 21.792], [-12.346, 16.443, 21.792], [-14.63, 19.942, 21.792], [-16.913, 23.44, 21.792], [-5.856, 12.945, 21.792], [-8.139, 16.443, 21.792], [-10.422, 19.942, 21.792], [-16.554, 16.443, 21.792], [-3.931, 16.443, 21.792], [-10.063, 12.945, 21.792], [-18.957, 22.274, 24.063], [-12.466, 18.775, 24.063], [-14.749, 22.274, 24.063], [-20.881, 18.775, 24.063], [-5.975, 15.277, 24.063], [-8.258, 18.775, 24.063], [-14.39, 15.277, 24.063], [-16.673, 18.775, 24.063], [-7.9, 11.779, 24.063], [-10.183, 15.277, 24.063], [-18.718, 17.609, 25.573], [-12.227, 14.111, 25.573], [-14.51, 17.609, 25.573], [-16.793, 21.108, 25.573], [-5.736, 10.613, 25.573], [-8.019, 14.111, 25.573], [-10.302, 17.609, 25.573], [-12.586, 21.108, 25.573], [-3.812, 14.111, 25.573], [-6.095, 17.609, 25.573]]}, "work_of_adhesion_is_capped": "The calculated work to part is larger than the metal's own work of cohesion, so the work of adhesion is the latter. The work to part is the interface's, and a margin of under about 0.1 J/m² doesn't settle which would break first.", "notes_on_the_results": {"warnings": ["The first layer's atoms have moved sideways against one another by 1.1 Å in rms, so that layer has turned or rearranged under the rest of the film, and the results are for that structure. In PET-MAD this placing takes 1.50 J/m² to part, against a median of 1.36 for all 16.", "The ceramic's top, from which the height is taken, is at its highest W, and 0.21 Å above the bare face's. Of the atoms in its outer 1 Å, 4 of 11 W have risen by 0.18 to 0.29 Å and 4 of 9 C have sunk by 0.11 to 0.27 Å. The rest have kept their heights within 0.1 Å.", "Relaxed from where they part, the two sides would give 2.23 J/m². The work to part is less, since a side lies lower when it's relaxed as it was first made.", "In every placing that PET-MAD tried, some atom left its layer, so this interface is not abrupt."]}, "run_times": ["search of a film's placings with PET-MAD (168 atoms): 218 s on 16 vCPUs (Intel Xeon).", "r²SCAN+rVV10 relaxation of a slab, 6 runs (60 to 168 atoms): 56 to 1,569 s each on 16 vCPUs (AMD EPYC, Intel Xeon)."]}